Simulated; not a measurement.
{"formula": "TaPd6Cu3", "space_group": "P2_1/m", "property": "plasma frequency and Fermi velocity", "method": {"name": "r²SCAN", "program": "The DFT code and BoltzTraP2 26.3.1", "known_error": "In our tests on 28 metals, its plasma frequencies missed the measured ones by 13% in the median and were mostly too high, most of all in the magnets Fe and FeSn, at 1.7 and 2.6 times the measured."}, "notes": ["BoltzTraP2 interpolated the bands from 4175 irreducible k-points. The sums over the Fermi surface are at 300 K, without spin–orbit coupling. The plasma frequency is Drude's, unscreened. All electrons are taken to have one mean free path λ, which isn't calculated. Correlations that make electrons heavier are left out."], "structure": {"cell": {"a": 8.078, "b": 4.018, "c": 8.825, "beta": 96.8}, "sites": [["Ta", "2e", 0.0656, 0.25, 0.3786], ["Pd", "2e", 0.1534, 0.25, 0.7007], ["Pd", "2e", 0.3724, 0.25, 0.3116], ["Pd", "2e", 0.5402, 0.25, 0.8989], ["Pd", "2e", 0.7466, 0.25, 0.4845], ["Pd", "2e", 0.8427, 0.25, 0.7894], ["Pd", "2e", 0.9402, 0.25, 0.0948], ["Cu", "2e", 0.2546, 0.25, 0.01], ["Cu", "2e", 0.4493, 0.25, 0.6046], ["Cu", "2e", 0.6508, 0.25, 0.1875]], "relaxed_in": "r²SCAN", "starting_structure": "a calculated one from the Alexandria database"}, "values": {"plasma_frequency_eV": 2.96, "rms_fermi_velocity_1e5_m_per_s": 3.52, "resistivity_times_mean_free_path_1e-16_ohm_m2": 21.8, "lowest_plasma_frequency_eV": 2.43, "highest_plasma_frequency_eV": 3.28, "resistivity_times_mean_free_path_along_best_axis_1e-16_ohm_m2": 18.4, "resistivity_times_mean_free_path_along_worst_axis_1e-16_ohm_m2": 32.5}, "ground_state": {"method": "r²SCAN", "program": "dft", "energy_above_hull_meV_per_atom": 41, "magnetic_order": "none"}, "notes_on_the_results": {"notes": ["The plasma frequency is 3.28 eV at 18° from the normal to the bc plane, 3.10 along b and 2.43 at 18° from c, with a root mean square of 2.96. On their own k-mesh, these sums have 0.38 states per eV and atom at the Fermi level.", "The resistivity times λ is 18.4 × 10⁻¹⁶ Ω m² at 19° from the normal to the bc plane, 18.9 along b and 32.5 at 19° from c, with a harmonic mean of 21.8."]}, "run_times": {"this_property": ["r²SCAN single point with band energies, 20 runs (20 atoms, 150 k-points): from 33 s (bands at 84 k-points) to 3.4 min (bands at 463 k-points) on 16 vCPUs, summing to 36 min.", "BoltzTraP2, band interpolation and Boltzmann transport, 4 runs (20 atoms, 8 bands): from 2 s (84 irreducible k-points) to 10 s (1,463 irreducible k-points) on 4 vCPUs (AMD EPYC), summing to 18 s.", "BoltzTraP2, band interpolation and Boltzmann transport (20 atoms, 8 bands, 4,175 irreducible k-points): 39 s on 32 vCPUs (Intel Xeon).", "Together these used 9.9 vCPU-hours."]}}